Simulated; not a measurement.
{"formula": "Y2Pd4Al3", "space_group": "Cmce", "property": "optical response and colour of a metal", "method": {"name": "r²SCAN", "program": "dft", "known_error": "In our tests on 21 metals, its reflectance near 633 nm missed the measured one by 4 percentage points in the median, but by 19 to 28 in copper, TiN and AuAl₂, and in an earlier test by 38 in VN."}, "notes": ["The spectrum is that of independent particles, without local fields or spin–orbit coupling. The free electrons' damping isn't calculated, but taken as 0.1 eV. The transitions between bands are smeared by 0.1 eV, and their lifetimes, which would smooth peaks and dips, are left out.", "A reflectance is a flat surface's at normal incidence, and the colour is that of its mirror reflection in daylight. They and ε are means over polarisations. The film is free-standing and has that mean ε, and the sunlight is AM1.5G. The sphere is far smaller than the wavelength, and a value for a range is a mean over photon energy.", "The lowest plasmon is taken as the first energy at which ε₁ rises through zero with an ε₂ under 2, or under 5 if that zero is sharp. The strongest peak of energy loss can lie far higher. Over 8 eV ε₁ often grazes zero, so the plasmon can be many eV wide, and another zero could have counted. Its energy hasn't been tested against measurement."], "values": {"unscreened_plasma_energy_of_free_electrons_eV": 3.32, "least_unscreened_plasma_energy_over_polarisations_eV": 3.2, "polarisation_of_plasmon_and_onset": "none, as they are those of the mean ε", "lowest_plasmon_eV": 13.59, "interband_onset_eV": null, "reflectance_percent": {"450 nm": 43, "550 nm": 55, "633 nm": 59, "650 nm": 60}, "permittivity_at_633_nm": {"ε1": -5.9, "ε2": 15}, "interband_ε2": {"0.5 eV": 84, "0.75 eV": 57, "1 eV": 32, "1.25 eV": 27, "1.5 eV": 22, "2 eV": 14, "3 eV": 10, "5 eV": 7.4}, "plasmonic_quality_−ε1/ε2_at_633_nm": 0.4, "colour_CIELAB": {"L*": 78, "a*": 1, "b*": 10, "C*": 10}, "sunlight_absorbed_by_an_opaque_piece_percent": 40, "daylight_through_a_10_nm_film_percent": 33, "width_of_hyperbolic_range_eV": 0.0, "absorption_of_a_small_sphere_in_water_um2_per_um3": {"400 to 700 nm": 22, "700 to 1350 nm": 5.5}, "mean_interband_ε2_from_800_to_2500_nm": 40}, "structure": {"cell": {"a": 5.562, "b": 15.29, "c": 7.571}, "sites": [["Y", "8f", 0, 0.1078, 0.4143], ["Pd", "8e", 0.25, 0.4371, 0.25], ["Pd", "8f", 0, 0.1829, 0.0203], ["Al", "4a", 0, 0, 0], ["Al", "8e", 0.25, 0.2703, 0.25]], "relaxed_in": "r²SCAN", "starting_structure": "a calculated one from the Alexandria database"}, "ground_state": {"method": "r²SCAN", "program": "dft", "energy_above_hull_meV_per_atom": 6, "magnetic_order": "none"}, "notes_on_the_results": {"notes": ["The free electrons' plasma energy is 3.32 eV (3.2 along a, 3.4 along b and 3.3 along c). The mean ε₁ first rises through zero at 3.51 eV, but with an ε₂ of 8.3 that is too damped to count as a plasmon. The lowest zero that is sharp, or has little loss, is the plasmon at 13.59 eV.", "The mean ε₂ of the transitions between bands is already over 1 at 0.3 eV, the lowest energy that is looked at, so no onset is given. A clear window, in which it stays under 1 just above the plasmon, is looked for only where the plasmon lies under 5 eV.", "At 633 nm, depending on the polarisation, it reflects 54% along a, 62% along b and 61% along c, a contrast of 8 points.", "The absorption of a small sphere of it in water has no strong, clear peak between 0.5 and 5 eV, but rises to 63 μm² per μm³ by 5 eV. The sphere's plasmon needs ε₁ near −3.5 and a small ε₂.", "From 3.18 eV to 5.01 eV, ε₁ is negative for one polarisation and positive for another, and that is the widest of several such stretches. But to count as hyperbolic it has to be larger in size than ε₂ in both, and no such range is 0.05 eV wide. Within that stretch it comes nearest at 3.93 eV, where ε is −1.6 + 8.0i along a, 1.7 + 8.3i along b and 0.57 + 9.6i along c."]}, "run_times": {"this_property": ["r²SCAN single point with independent-particle optics (18 atoms, 192 k-points, 96-point k-mesh for the optics, 260 bands, k·p interpolation between the k-points): 64 s on 16 vCPUs (AMD EPYC)."]}}